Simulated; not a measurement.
{"formula": "BaSrZrSnO6", "space_group": "F-43m", "property": "band gap under pressure", "method": {"name": "r²SCAN, from cells of slightly less and more volume with the shape and atoms relaxed, at 0 K", "program": "dft", "known_error": "In our tests of r²SCAN on nine mostly stiff crystals without moments, the gap's dE/d ln V was on average 1.0 eV from the measured one and its dE/dP 7 meV per GPa, though a soft crystal's error per GPa can be many times that."}, "notes": ["The slopes leave out spin–orbit coupling, which can change them.", "The remaining notes are on the crystal's structure and ground state.", "The gap in r²SCAN is typically 20 to 30% too narrow, by our tests."], "caution": "Some of these results are doubtful; see the notes after them.", "structure": {"cell": {"a": 8.27}, "sites": [["Ba", "4a", 0, 0, 0], ["Sr", "4b", 0.5, 0.5, 0.5], ["Zr", "4c", 0.25, 0.25, 0.25], ["Sn", "4d", 0.75, 0.75, 0.75], ["O", "24g", 0.5016, 0.25, 0.25]], "relaxed_in": "r²SCAN", "starting_structure": "a calculated one from the Materials Project"}, "values": {"gap_slope_with_pressure_meV_per_GPa": 72.4, "gap_slope_with_log_volume_eV": -11.9, "least_direct_gap_slope_with_log_volume_eV": null, "hydrostatic_bulk_modulus_GPa": 165}, "ground_state": {"method": "r²SCAN", "program": "dft", "energy_above_hull_meV_per_atom": 20, "band_gap_eV": 5.04, "band_gap_with_spin_orbit_eV": 5.04, "magnetic_order": "none"}, "notes_on_the_results": {"notes": ["With 2% less and more volume (steps of 0.02 in ln V), and the shape and atoms relaxed, the pressure changes by +3.45 and −3.15 GPa, which is a bulk modulus of 165 GPa.", "The r²SCAN gap changes by +230 meV when squeezed and by −248 meV when stretched, so dE/d ln V is −11.93 eV and dE/dP is 72.4 meV per GPa.", "The least direct gap changes by +172 meV when squeezed and by −249 meV when stretched. Those make no single slope. The squeezed side alone gives a dE/d ln V of −8.61 eV and the stretched side −12.47, and neither counts as a result."]}, "run_times": {"this_property": ["r²SCAN relaxation in a fixed cell, 3 runs (10 atoms, 7×7×7 k-mesh): from 12 s (1 step) to 20 s (3 steps) on 4 vCPUs (AMD EPYC), summing to 49 s.", "r²SCAN single point with band energies, 3 runs (10 atoms, 4×4×4 k-mesh, bands at 22 k-points): 11 s each on 4 vCPUs (AMD EPYC), summing to 33 s.", "Together these used 5.5 vCPU-minutes."]}}